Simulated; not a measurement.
{"formula": "Nd3Pd5Sn5", "space_group": "C2/m", "property": "relaxed structure and formation energy", "method": {"name": "r²SCAN", "program": "our DFT code", "known_error": "On compounds of trivalent lanthanides with 4f in the core in our tests, it missed measured volumes by 1.5% and five formation enthalpies by 0.1 eV per atom on average. Its competing phases and elements may have used any of our builds. Put on one zero, their energies agreed within 0.13 meV per atom in nine of ten, but about one magnetic run in fifty ended in another state."}, "notes": ["A learned potential took the relaxation's first steps, and DFT finished it. No distortion of lower symmetry was looked for, except any that an order of spins or orbitals brings, so the crystal may be unstable against one.", "The values with spin–orbit coupling rest on a further run, with no atom moved. All the others leave it out. The coupling's change in the states at the Fermi level is from a coarse mesh of k-points, which in our tests left it up to 0.06 per eV per atom off.", "The hull is built from a list of measured and predicted phases of these elements, in the same method. Most of those were relaxed by a learned potential and then loosely by DFT, which in a few left the potential's cell as it was.", "The states at the Fermi level are averaged over about 0.1 eV.", "A label such as Nd1 counts that element's sites, in the structure's order.", "The formation energy is relative to double hcp Nd, fcc Pd (ferromagnetic in r²SCAN, unlike the real metal; the moments lower that metal by about 10 meV per Pd atom) and grey Sn.", "Our list of phases has no other structure of this formula, so none was compared.", "Nd is calculated as trivalent, with its 4f electrons held in the core, so their moment and levels are left out. Its PAW file is pslibrary's, regenerated with an added f projector that was set by agreement with VASP.", "Holding 4f in the core leaves false steps in formation energy from one lanthanide to the next. The energy above the hull mostly cancels these steps. r²SCAN puts grey tin, the reference for Sn, about 0.1 eV per atom too far below white tin, the metal (against the real difference in Mehl et al., arXiv:2010.07168). So a metal's formation energy can be about 0.1 eV too high for each Sn atom, as our fit to measured intermetallics also finds, with a wide scatter. That changes its energy above the hull only where elemental Sn is a competing phase. A frozen 4f shell overstates the lanthanides' contraction.", "Its values with spin–orbit coupling are our DFT code's without it, plus the changes that VASP finds in r²SCAN, since our DFT code can't add it with our PAW files that hold 4f electrons in the core."], "values": {"formation_energy_eV_per_atom": -0.837, "energy_above_hull_meV_per_atom": 11, "band_gap_eV": 0.0, "states_at_fermi_level_per_eV_per_atom": 0.39, "unenhanced_sommerfeld_coefficient_mJ_per_K2_per_mol_of_atoms": 0.93, "density_g_per_cm3": 9.13, "volume_Å3_per_atom": 21.81, "magnetic_order_without_4f_moments": "none", "formation_energy_with_spin_orbit_eV_per_atom": -0.831, "band_gap_with_spin_orbit_eV": 0.0, "states_at_fermi_level_with_spin_orbit_per_eV_per_atom": 0.39, "dimensions_of_bonding": 3, "is_polar": false, "nearest_neighbours_Å": {"Pd–Sn": 2.68, "Nd–Pd": 2.9}, "neighbours": {"Nd1": "7 Pd at 2.90 to 3.57 Å and 8 Sn at 3.30 to 3.55 Å", "Nd2": "6 Pd at 3.08 to 3.31 Å and 9 Sn at 3.26 to 3.70 Å", "Nd3": "6 Pd at 3.07 to 3.30 Å and 7 Sn at 3.26 to 3.48 Å [1 more Sn at 3.72 Å]", "Pd1": "6 Sn (2 at 2.88, 2 at 2.93 and 2 at 3.06 Å) and 3 Nd (1 at 2.90, 1 at 3.09 and 1 at 3.11 Å)", "Pd2 and Pd3": "4 Sn at 2.71 to 2.83 Å, 2 Pd at 3.05 to 3.06 Å and 4 Nd at 3.07 to 3.57 Å [more Pd from 3.43 Å]", "Pd4": "4 Sn (2 at 2.68, 1 at 2.76 and 1 at 2.77 Å) and 4 Nd (2 at 3.03, 1 at 3.23 and 1 at 3.31 Å)", "Pd5": "5 Sn at 2.69 to 2.99 Å, 1 Pd at 2.84 Å and 4 Nd (2 at 3.28 and 2 at 3.30 Å)", "Sn1": "4 Pd at 2.69 Å, 4 Nd (2 at 3.26 and 2 at 3.30 Å) and 4 Sn at 3.47 Å", "Sn2": "4 Pd at 2.93 Å, 4 Sn (2 at 3.12 and 2 at 3.20 Å) and 4 Nd at 3.38 Å", "Sn3": "4 Pd (2 at 2.68 and 2 at 2.79 Å), 1 Sn at 2.98 Å and 5 Nd (2 at 3.26, 2 at 3.29 and 1 at 3.39 Å)", "Sn4 and Sn5": "6 Pd at 2.71 to 3.06 Å, 2 Sn at 3.20 to 3.47 Å and 4 Nd at 3.42 to 3.55 Å [1 more Nd at 3.70 to 3.72 Å]", "Sn6": "3 Pd (1 at 2.71 and 2 at 2.88 Å), 3 Sn (1 at 2.98, 1 at 3.12 and 1 at 3.43 Å) and 6 Nd (2 at 3.48, 2 at 3.50 and 2 at 3.67 Å)"}, "lowest_mixture_of_other_formulas": [{"formula": "NdPd2Sn2", "space_group": "P4/nmm", "share_of_atoms": 0.769, "formation_energy_eV_per_atom": -0.812, "structure_is_by_analogy": true}, {"formula": "NdPdSn", "space_group": "P-62m", "share_of_atoms": 0.231, "formation_energy_eV_per_atom": -0.966, "structure_is_from": "the Materials Project"}], "energy_above_that_mixture_meV_per_atom": 11}, "structure": {"cell": {"a": 17.567, "b": 4.564, "c": 14.332, "beta": 99.27}, "sites": [["Nd", "4i", 0.1019, 0, 0.2143], ["Nd", "4i", 0.1356, 0, 0.5854], ["Nd", "4i", 0.1378, 0, 0.8725], ["Pd", "4i", 0.0348, 0, 0.3861], ["Pd", "4i", 0.2368, 0, 0.4288], ["Pd", "4i", 0.2398, 0, 0.0679], ["Pd", "4i", 0.2834, 0, 0.7603], ["Pd", "4i", 0.4913, 0, 0.0969], ["Sn", "2a", 0, 0, 0], ["Sn", "2d", 0, 0.5, 0.5], ["Sn", "4i", 0.2975, 0, 0.2608], ["Sn", "4i", 0.3475, 0, 0.596], ["Sn", "4i", 0.3506, 0, 0.948], ["Sn", "4i", 0.4688, 0, 0.2794]], "relaxed_in": "r²SCAN", "before_relaxation": {"source": "a calculated one from the Materials Project", "space_group": "C2/m", "cell": {"a": 17.569, "b": 4.575, "c": 14.339, "beta": 99.23}, "sites": [["Nd", "4i", 0.1018, 0, 0.2145], ["Nd", "4i", 0.1357, 0, 0.586], ["Nd", "4i", 0.1381, 0, 0.8728], ["Pd", "4i", 0.0348, 0, 0.3864], ["Pd", "4i", 0.2366, 0, 0.4285], ["Pd", "4i", 0.2395, 0, 0.0674], ["Pd", "4i", 0.2835, 0, 0.7595], ["Pd", "4i", 0.4911, 0, 0.0968], ["Sn", "2a", 0, 0, 0], ["Sn", "2d", 0, 0.5, 0.5], ["Sn", "4i", 0.2974, 0, 0.2604], ["Sn", "4i", 0.3472, 0, 0.5952], ["Sn", "4i", 0.3504, 0, 0.9475], ["Sn", "4i", 0.4686, 0, 0.2795]]}}, "notes_on_the_results": {"notes": ["The relaxed crystal is itself among the listed phases, one from the Materials Project, and the Materials Project or the COD lists a sample in its space group.", "No lower state came from starting with parallel spins."]}, "run_times": {"relaxation_and_ground_state": ["The learned potential PET-OMat, first guess at the structure, which DFT may not use (26 atoms): 9 s on 4 vCPUs (Intel Xeon).", "Our DFT code, r²SCAN single point, 4 runs (26 atoms): from 24 s (25 k-points, spin-polarised) to 2.1 min (180 k-points) on 4 vCPUs, summing to 5.5 min.", "Our DFT code, r²SCAN single point (26 atoms, 80 k-points, spin-polarised, light settings): 20 s on 16 vCPUs (AMD EPYC).", "Our DFT code, r²SCAN relaxation (26 atoms, 80 k-points, 6 steps): 39 s on 16 vCPUs (AMD EPYC).", "Our DFT code, r²SCAN single point with band energies (26 atoms, 96 k-points, bands at 131 k-points): 70 s on 16 vCPUs (AMD EPYC)."]}}